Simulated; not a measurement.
{"formula": "SnTa3S8", "space_group": "P6_3mc", "property": "band gap", "method": {"name": "HSE06, without phonons or spin–orbit coupling, but for the values that name the coupling", "program": "dft", "known_error": "In our tests HSE06 closed several narrow gaps, of up to 0.3 eV, and an optical one of 0.75 eV. A zero can also be false where the real crystal has a lower symmetry."}, "notes": ["The calculation keeps the crystal's symmetry, so it could miss a gap that needs orbitals or charges to order, or atoms to pair."], "values": {"band_gap_eV": 0.0, "band_gap_with_spin_orbit_eV": 0.0}, "structure": {"cell": {"a": 6.99, "c": 12.741}, "sites": [["Sn", "2b", "1/3", "2/3", 0], ["Ta", "6c", 0.1651, 0.8349, 0.2479], ["S", "2a", 0, 0, 0.1307], ["S", "2b", "1/3", "2/3", 0.3607], ["S", "6c", 0.1602, 0.8398, 0.856], ["S", "6c", 0.5011, 0.4989, 0.6344]], "relaxed_in": "r²SCAN", "starting_structure": "a calculated one from the Alexandria database"}, "ground_state": {"method": "r²SCAN", "program": "dft", "energy_above_hull_meV_per_atom": 59, "band_gap_eV": 0.0, "band_gap_with_spin_orbit_eV": 0.0, "magnetic_order": "none"}, "notes_on_the_results": {"notes": ["When HSE06 is made self-consistent with spin–orbit coupling, there is still no gap."]}, "run_times": {"this_property": ["HSE06 single point with band energies (24 atoms, 48 k-points, bands at 6 k-points): 53 s on 16 vCPUs (AMD EPYC).", "HSE06 single point (24 atoms, 48 k-points): 33 s on 16 vCPUs (AMD EPYC).", "r²SCAN+SOC single point with band energies (24 atoms, 75 k-points, with a search for the band edges over many further k-points): 18 s on 16 vCPUs (AMD EPYC).", "HSE06+SOC single point with band energies (24 atoms, 48 k-points, bands at 3 k-points): 16 min on 16 vCPUs (AMD EPYC).", "Together these used 4.6 vCPU-hours."]}}